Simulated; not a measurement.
{"formula": "Sr2P7I", "space_group": "P2_13", "property": "piezoelectric response", "method": {"name": "r²SCAN+rVV10, from the Berry phases and stresses of strained cells, the Born charges and the vibrations at Γ, at 0 K, with the response to a field in r²SCAN", "program": "dft", "known_error": "In our tests of r²SCAN on three crystals like wurtzite, d₃₃ was 2 to 20% from the measured one, and a soft crystal's coefficients, or those whose electrons' and atoms' parts largely cancel, can be much further off."}, "notes": ["The coefficients are the independent ones of one domain, in Voigt's notation, with x along a and y in the plane of a and b. e is for a held strain, and d for a free crystal. Both change sign in the inverted crystal.", "The values leave out spin–orbit coupling.", "The remaining notes are on the crystal's structure and ground state.", "The gap in r²SCAN+rVV10 is typically 20 to 30% too narrow, by our tests."], "caution": "The crystal's structure or ground state is in some doubt; see the notes after the results.", "values": {"largest_longitudinal_e_C_per_m2": 0.29, "largest_longitudinal_d_pC_per_N": 6.9, "largest_shear_d_pC_per_N": 11.9, "size_of_hydrostatic_d_pC_per_N": 0.0, "largest_longitudinal_g_mV_m_per_N": 63.2, "largest_thickness_coupling_k2_percent": 1.3, "largest_shear_thickness_coupling_k2_percent": 2.8, "largest_clamped_film_e31f_C_per_m2": 0.25, "largest_harvesting_figure_GPa": 0.6, "e_C_per_m2": {"e14": 0.25}, "d_pC_per_N": {"d14": 11.9}, "elastic_constants_GPa": {"C11": 41.1, "C12": 30.9, "C44": 21.1}}, "structure": {"cell": {"a": 9.95}, "sites": [["Sr", "4a", 0.0982, 0.0982, 0.0982], ["Sr", "4a", 0.8454, 0.8454, 0.8454], ["P", "4a", 0.2796, 0.2796, 0.2796], ["P", "12b", 0.0294, 0.6433, 0.0424], ["P", "12b", 0.0363, 0.6431, 0.6894], ["I", "4a", 0.6508, 0.6508, 0.6508]], "relaxed_in": "r²SCAN+rVV10", "starting_structure": "a calculated one from the Materials Project"}, "ground_state": {"method": "r²SCAN+rVV10", "program": "dft", "energy_above_hull_meV_per_atom": 0, "magnetic_order": "none"}, "notes_on_the_results": {"notes": ["The longitudinal e is largest in size along [111], at +0.29 C/m². Of that, +0.08 comes from the electrons with the atoms held, and +0.21 from the atoms' shifts.", "A plate's most nearly longitudinal thickness vibration has a coupling k² of up to 1.3%, with the plate's normal along [111]. Along it, the static permittivity with the cell held is 12.0, and the stiffness against stretching is 62 GPa. A shear thickness vibration's k² is up to 2.8%, with the normal along (x, y, z) = (0.71, 0.00, 0.71). Its motion is along (x, y, z) = (0.00, 1.00, 0.00), with an e of 0.25 C/m² in size and a stiffness at zero field of 21.1 GPa. The static permittivity along that normal is 12.0.", "In a film that its substrate holds in the plane, the transverse coefficient e₃₁,f, which is the charge on its faces for a stretch in the plane, is up to 0.25 C/m² in size, with the film's normal along [001]. With that normal, e₃₁,f is −0.25 C/m² for a stretch along (x, y, z) = (0.71, −0.71, 0.00), against +0.25 for one across that. Of the −0.25, −0.07 comes from the electrons with the atoms held, and −0.18 from the atoms' shifts. The harvesting figure e₃₁,f²/ε is up to 0.60 GPa, with the normal along [001], where the film's relative permittivity is 12.0.", "In size, the largest longitudinal d is 6.9 pC/N, along [111]. The largest voltage coefficient g of a plate with electrodes on its faces, which is d over the free crystal's permittivity, both along its normal, is 63.2 mV m/N, along [111]. The largest shear coefficient of any cut is 11.9 pC/N in size, with the field along [001], and the shear in the plane normal to the field. The crystal isn't polar, so an equal pressure on all sides gives no polarisation.", "The remaining notes are on the crystal's structure and ground state.", "Learned potentials relaxed some other structures of this formula and put them higher, and DFT didn't calculate them, so one may still be lower."]}, "run_times": {"this_property": ["r²SCAN+rVV10 finite-difference Γ-point phonons with their ground state (40 atoms, 3×3×3 k-mesh): 5.6 min on 16 vCPUs (Intel Xeon).", "r²SCAN DFPT permittivity and Born charges with their ground state (40 atoms, 3×3×3 k-mesh, further k-points of its own for the field's response): 63 s on 16 vCPUs (Intel Xeon).", "r²SCAN+rVV10 single point with Berry-phase polarisation, 3 runs (40 atoms, 3×3×3 k-mesh): 12 to 40 s each on 16 vCPUs, summing to 67 s.", "Together these used 2.1 vCPU-hours."]}}